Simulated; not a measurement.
{"formula": "Ca2CrSbO6", "space_group": "P2_1/c", "property": "shifts of the vibrations at Γ with pressure", "method": {"name": "harmonic modes at Γ, from force constants by displacements in r²SCAN+U, in cells with 2% less and more volume, with the shape and atoms relaxed, in the same magnetic order", "program": "The DFT code, with our own scripts for the modes and their slopes", "known_error": "We haven't tested a magnet's slopes against measurement, but in 14 insulators without moments, half of 62 measured slopes, all under 10 cm⁻¹ per GPa, were met within 0.4."}, "notes": ["A Grüneisen parameter is −d ln ν/d ln V, and a slope is that times the frequency over the bulk modulus, both at zero pressure and 0 K.", "In our tests, two codes' Grüneisen parameters differed by up to 0.15 for lines above 170 cm⁻¹, and mostly by up to 0.4 for those from 90 to 150, and none under 90 was compared. For a line near 90 cm⁻¹ that pressure softens fast, they were −5.9 and −4.4.", "Polar modes are taken at their transverse frequencies.", "The cell's angles change too, so the axes' changes needn't add up to the volume's.", "The values leave out spin–orbit coupling.", "The remaining notes are on the crystal's structure and ground state.", "In our tests on oxides, the gap in r²SCAN with a U missed measured ones by 0.5 eV on average, and was about as often too wide as too narrow.", "r²SCAN+U can choose the wrong magnetic order, or give one to a crystal that really has none."], "values": {"highest_mode_slope_cm-1_per_GPa": 5.9, "highest_mode_gruneisen_parameter": 1.4, "least_gruneisen_parameter_of_modes_from_50_cm-1": 0.66, "modes": [{"frequency_cm-1": 121, "symmetry": "Au", "allowed_in": "infrared", "gruneisen_parameter": 1.0, "slope_cm-1_per_GPa": 0.7, "kinetic_energy_and_motion": "Sb 44%, O 26%, Ca 25%"}, {"frequency_cm-1": 139, "symmetry": "Bu", "allowed_in": "infrared", "gruneisen_parameter": 1.2, "slope_cm-1_per_GPa": 1.0, "kinetic_energy_and_motion": "Sb 55%, O 24%, Ca 18%"}, {"frequency_cm-1": 164, "symmetry": "Ag", "allowed_in": "Raman", "gruneisen_parameter": 2.4, "slope_cm-1_per_GPa": 2.2, "kinetic_energy_and_motion": "O 79%, Ca 21%"}, {"frequency_cm-1": 168, "symmetry": "Au", "allowed_in": "infrared", "gruneisen_parameter": 1.7, "slope_cm-1_per_GPa": 1.6, "kinetic_energy_and_motion": "Ca 73%"}, {"frequency_cm-1": 179, "symmetry": "Ag", "allowed_in": "Raman", "gruneisen_parameter": 1.39, "slope_cm-1_per_GPa": 1.4, "kinetic_energy_and_motion": "Ca 91%"}, {"frequency_cm-1": 181, "symmetry": "Bu", "allowed_in": "infrared", "gruneisen_parameter": 1.75, "slope_cm-1_per_GPa": 1.8, "kinetic_energy_and_motion": "Ca 53%, O 26%, Cr 21%"}, {"frequency_cm-1": 186, "symmetry": "Bg", "allowed_in": "Raman", "gruneisen_parameter": 1.51, "slope_cm-1_per_GPa": 1.6, "kinetic_energy_and_motion": "Ca 71%, O 29%"}, {"frequency_cm-1": 194, "symmetry": "Au", "allowed_in": "infrared", "gruneisen_parameter": 1.81, "slope_cm-1_per_GPa": 2.0, "kinetic_energy_and_motion": "Ca 58%, Cr 20%"}, {"frequency_cm-1": 195, "symmetry": "Au", "allowed_in": "infrared", "gruneisen_parameter": 0.66, "slope_cm-1_per_GPa": 0.7, "kinetic_energy_and_motion": "Sb 77%"}, {"frequency_cm-1": 197, "symmetry": "Bg", "allowed_in": "Raman", "gruneisen_parameter": 1.82, "slope_cm-1_per_GPa": 2.0, "kinetic_energy_and_motion": "O 77%, Ca 23%"}, {"frequency_cm-1": 198, "symmetry": "Ag", "allowed_in": "Raman", "gruneisen_parameter": 2.61, "slope_cm-1_per_GPa": 2.9, "kinetic_energy_and_motion": "Ca 82%, O 18%"}, {"frequency_cm-1": 199, "symmetry": "Bu", "allowed_in": "infrared", "gruneisen_parameter": 2.17, "slope_cm-1_per_GPa": 2.4, "kinetic_energy_and_motion": "Ca 58%, Sb 18%"}, {"frequency_cm-1": 217, "symmetry": "Bu", "allowed_in": "infrared", "gruneisen_parameter": 1.99, "slope_cm-1_per_GPa": 2.5, "kinetic_energy_and_motion": "Ca 56%, O 28%"}, {"frequency_cm-1": 218, "symmetry": "Bg", "allowed_in": "Raman", "gruneisen_parameter": 1.52, "slope_cm-1_per_GPa": 1.9, "kinetic_energy_and_motion": "O 88%"}, {"frequency_cm-1": 230, "symmetry": "Bg", "allowed_in": "Raman", "gruneisen_parameter": 1.35, "slope_cm-1_per_GPa": 1.8, "kinetic_energy_and_motion": "Ca 75%, O 25%"}, {"frequency_cm-1": 233, "symmetry": "Au", "allowed_in": "infrared", "gruneisen_parameter": 1.86, "slope_cm-1_per_GPa": 2.5, "kinetic_energy_and_motion": "Ca 60%"}, {"frequency_cm-1": 250, "symmetry": "Bg", "allowed_in": "Raman", "gruneisen_parameter": 1.67, "slope_cm-1_per_GPa": 2.4, "kinetic_energy_and_motion": "Ca 87%"}, {"frequency_cm-1": 258, "symmetry": "Au", "allowed_in": "infrared", "gruneisen_parameter": 1.78, "slope_cm-1_per_GPa": 2.6, "kinetic_energy_and_motion": "Cr 54%, O 30%"}, {"frequency_cm-1": 261, "symmetry": "Au", "allowed_in": "infrared", "gruneisen_parameter": 0.93, "slope_cm-1_per_GPa": 1.4, "kinetic_energy_and_motion": "O 76%"}, {"frequency_cm-1": 266, "symmetry": "Ag", "allowed_in": "Raman", "gruneisen_parameter": 1.65, "slope_cm-1_per_GPa": 2.5, "kinetic_energy_and_motion": "Ca 77%, O 23%"}, {"frequency_cm-1": 280, "symmetry": "Ag", "allowed_in": "Raman", "gruneisen_parameter": 1.02, "slope_cm-1_per_GPa": 1.6, "kinetic_energy_and_motion": "O 94%"}, {"frequency_cm-1": 287, "symmetry": "Bu", "allowed_in": "infrared", "gruneisen_parameter": 0.79, "slope_cm-1_per_GPa": 1.3, "kinetic_energy_and_motion": "O 69%, Sb 18%"}, {"frequency_cm-1": 289, "symmetry": "Au", "allowed_in": "infrared", "gruneisen_parameter": 1.03, "slope_cm-1_per_GPa": 1.7, "kinetic_energy_and_motion": "O 89%"}, {"frequency_cm-1": 298, "symmetry": "Bu", "allowed_in": "infrared", "gruneisen_parameter": 0.88, "slope_cm-1_per_GPa": 1.5, "kinetic_energy_and_motion": "O 47%, Sb 27%, Cr 21%"}, {"frequency_cm-1": 310, "symmetry": "Bu", "allowed_in": "infrared", "gruneisen_parameter": 1.9, "slope_cm-1_per_GPa": 3.3, "kinetic_energy_and_motion": "O 44%, Ca 31%, Cr 17%"}, {"frequency_cm-1": 319, "symmetry": "Ag", "allowed_in": "Raman", "gruneisen_parameter": 1.01, "slope_cm-1_per_GPa": 1.8, "kinetic_energy_and_motion": "O 86%"}, {"frequency_cm-1": 330, "symmetry": "Bu", "allowed_in": "infrared", "gruneisen_parameter": 1.08, "slope_cm-1_per_GPa": 2.0, "kinetic_energy_and_motion": "Cr 46%, Sb 26%, O 23%"}, {"frequency_cm-1": 333, "symmetry": "Bu", "allowed_in": "infrared", "gruneisen_parameter": 1.13, "slope_cm-1_per_GPa": 2.1, "kinetic_energy_and_motion": "Cr 54%, O 25%, Sb 17%"}, {"frequency_cm-1": 333, "symmetry": "Au", "allowed_in": "infrared", "gruneisen_parameter": 0.96, "slope_cm-1_per_GPa": 1.8, "kinetic_energy_and_motion": "Sb 36%, Cr 33%, O 29%"}, {"frequency_cm-1": 344, "symmetry": "Au", "allowed_in": "infrared", "gruneisen_parameter": 1.58, "slope_cm-1_per_GPa": 3.1, "kinetic_energy_and_motion": "O 45%, Cr 41%"}, {"frequency_cm-1": 350, "symmetry": "Au", "allowed_in": "infrared", "gruneisen_parameter": 1.84, "slope_cm-1_per_GPa": 3.6, "kinetic_energy_and_motion": "O 40%, Ca 25%, Cr 23%"}, {"frequency_cm-1": 355, "symmetry": "Bg", "allowed_in": "Raman", "gruneisen_parameter": 1.74, "slope_cm-1_per_GPa": 3.5, "kinetic_energy_and_motion": "O 83%, Ca 17%"}, {"frequency_cm-1": 357, "symmetry": "Ag", "allowed_in": "Raman", "gruneisen_parameter": 1.68, "slope_cm-1_per_GPa": 3.4, "kinetic_energy_and_motion": "O 92%"}, {"frequency_cm-1": 391, "symmetry": "Bg", "allowed_in": "Raman", "gruneisen_parameter": 1.18, "slope_cm-1_per_GPa": 2.6, "kinetic_energy_and_motion": "O 92%"}, {"frequency_cm-1": 396, "symmetry": "Au", "allowed_in": "infrared", "gruneisen_parameter": 1.83, "slope_cm-1_per_GPa": 4.1, "kinetic_energy_and_motion": "O 68%, Cr 18%"}, {"frequency_cm-1": 403, "symmetry": "Bu", "allowed_in": "infrared", "gruneisen_parameter": 1.61, "slope_cm-1_per_GPa": 3.7, "kinetic_energy_and_motion": "O 55%, Cr 29%"}, {"frequency_cm-1": 409, "symmetry": "Bu", "allowed_in": "infrared", "gruneisen_parameter": 1.68, "slope_cm-1_per_GPa": 3.9, "kinetic_energy_and_motion": "O 69%, Cr 20%"}, {"frequency_cm-1": 420, "symmetry": "Bu", "allowed_in": "infrared", "gruneisen_parameter": 1.66, "slope_cm-1_per_GPa": 3.9, "kinetic_energy_and_motion": "O 75%"}, {"frequency_cm-1": 434, "symmetry": "Bu", "allowed_in": "infrared", "gruneisen_parameter": 0.88, "slope_cm-1_per_GPa": 2.2, "kinetic_energy_and_motion": "O 67%"}, {"frequency_cm-1": 437, "symmetry": "Bg", "allowed_in": "Raman", "gruneisen_parameter": 1.14, "slope_cm-1_per_GPa": 2.8, "kinetic_energy_and_motion": "O 98%"}, {"frequency_cm-1": 455, "symmetry": "Ag", "allowed_in": "Raman", "gruneisen_parameter": 1.19, "slope_cm-1_per_GPa": 3.1, "kinetic_energy_and_motion": "O 100%"}, {"frequency_cm-1": 457, "symmetry": "Au", "allowed_in": "infrared", "gruneisen_parameter": 1.03, "slope_cm-1_per_GPa": 2.6, "kinetic_energy_and_motion": "O 65%, Cr 20%"}, {"frequency_cm-1": 461, "symmetry": "Ag", "allowed_in": "Raman", "gruneisen_parameter": 1.17, "slope_cm-1_per_GPa": 3.0, "kinetic_energy_and_motion": "O 100%"}, {"frequency_cm-1": 486, "symmetry": "Bg", "allowed_in": "Raman", "gruneisen_parameter": 1.18, "slope_cm-1_per_GPa": 3.2, "kinetic_energy_and_motion": "O 99%"}, {"frequency_cm-1": 519, "symmetry": "Au", "allowed_in": "infrared", "gruneisen_parameter": 1.06, "slope_cm-1_per_GPa": 3.1, "kinetic_energy_and_motion": "O 72%, Cr 17%"}, {"frequency_cm-1": 578, "symmetry": "Bg", "allowed_in": "Raman", "gruneisen_parameter": 1.89, "slope_cm-1_per_GPa": 6.2, "kinetic_energy_and_motion": "O 100%; stretches Sb–O and Cr–O"}, {"frequency_cm-1": 582, "symmetry": "Ag", "allowed_in": "Raman", "gruneisen_parameter": 1.89, "slope_cm-1_per_GPa": 6.2, "kinetic_energy_and_motion": "O 100%; stretches Sb–O and Cr–O"}, {"frequency_cm-1": 583, "symmetry": "Ag", "allowed_in": "Raman", "gruneisen_parameter": 1.96, "slope_cm-1_per_GPa": 6.5, "kinetic_energy_and_motion": "O 100%; stretches Sb–O and Cr–O"}, {"frequency_cm-1": 606, "symmetry": "Bu", "allowed_in": "infrared", "gruneisen_parameter": 1.86, "slope_cm-1_per_GPa": 6.4, "kinetic_energy_and_motion": "O 93%; stretches Sb–O and Cr–O"}, {"frequency_cm-1": 613, "symmetry": "Au", "allowed_in": "infrared", "gruneisen_parameter": 1.89, "slope_cm-1_per_GPa": 6.6, "kinetic_energy_and_motion": "O 94%; stretches Sb–O and Cr–O"}, {"frequency_cm-1": 615, "symmetry": "Au", "allowed_in": "infrared", "gruneisen_parameter": 1.91, "slope_cm-1_per_GPa": 6.6, "kinetic_energy_and_motion": "O 92%; stretches Sb–O and Cr–O"}, {"frequency_cm-1": 626, "symmetry": "Au", "allowed_in": "infrared", "gruneisen_parameter": 1.83, "slope_cm-1_per_GPa": 6.5, "kinetic_energy_and_motion": "O 94%; stretches Sb–O and Cr–O"}, {"frequency_cm-1": 630, "symmetry": "Bu", "allowed_in": "infrared", "gruneisen_parameter": 1.92, "slope_cm-1_per_GPa": 6.8, "kinetic_energy_and_motion": "O 94%; stretches Sb–O and Cr–O"}, {"frequency_cm-1": 636, "symmetry": "Bu", "allowed_in": "infrared", "gruneisen_parameter": 1.71, "slope_cm-1_per_GPa": 6.2, "kinetic_energy_and_motion": "O 95%; stretches Sb–O and Cr–O"}, {"frequency_cm-1": 722, "symmetry": "Bg", "allowed_in": "Raman", "gruneisen_parameter": 1.46, "slope_cm-1_per_GPa": 6.0, "kinetic_energy_and_motion": "O 98%; stretches Sb–O and Cr–O"}, {"frequency_cm-1": 736, "symmetry": "Bg", "allowed_in": "Raman", "gruneisen_parameter": 1.36, "slope_cm-1_per_GPa": 5.7, "kinetic_energy_and_motion": "O 100%; stretches Sb–O and Cr–O"}, {"frequency_cm-1": 753, "symmetry": "Ag", "allowed_in": "Raman", "gruneisen_parameter": 1.4, "slope_cm-1_per_GPa": 5.9, "kinetic_energy_and_motion": "O 100%; stretches Sb–O and Cr–O"}], "bulk_modulus_GPa": 177, "percent_change_of_axes_for_1_percent_of_volume": {"a": 0.34, "b": 0.32, "c": 0.35}}, "structure": {"cell": {"a": 5.404, "b": 5.518, "c": 9.386, "beta": 124.93}, "sites": [["Ca", "4e", 0.2376, 0.0485, 0.7493], ["Cr", "2a", 0, 0, 0], ["Sb", "2d", 0.5, 0, 0.5], ["O", "4e", 0.1593, 0.2044, 0.4542], ["O", "4e", 0.2506, 0.7074, 0.4528], ["O", "4e", 0.3403, 0.0266, 0.251]], "relaxed_in": "r²SCAN+U (U = 1 eV on Cr)", "starting_structure": "a calculated one from the Open Quantum Materials Database"}, "ground_state": {"method": "r²SCAN+U", "program": "dft", "energy_above_hull_meV_per_atom": 0, "magnetic_order": "ferromagnetic"}, "notes_on_the_results": {"notes": ["A separate calculation of its harmonic spectrum, by frozen waves, found no imaginary mode at its own wavevectors.", "The remaining notes are on the crystal's structure and ground state.", "The gap depends on the magnetic order: on the k-points of the final runs in r²SCAN+U, an order with opposed spins at +2.5 meV per Cr has a gap about 0.3 eV wider than the given order's."]}, "run_times": {"this_property": ["r²SCAN+U relaxation in a fixed cell, 7 runs (20 atoms, 200 k-points, spin-polarised): from 23 s (2 steps) to 46 s (3 steps) on 16 vCPUs (AMD EPYC), summing to 3.9 min.", "r²SCAN+U finite-difference Γ-point phonons with their ground state, 3 runs (20 atoms, 72 k-points, spin-polarised): 7.8 to 11 min each on 16 vCPUs (Intel Xeon), summing to 28 min.", "Together these used 8.5 vCPU-hours."]}}